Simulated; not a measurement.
{"formula": "SrV(BO3)2", "space_group": "P-1", "property": "refractive index and optical absorption", "method": {"name": "r²SCAN+U by independent particles, moved to HSE06's gap, without excitons, local fields, phonons or spin–orbit coupling", "program": "dft", "known_error": "We have no test on magnets, and in our tests on 54 other crystals with direct gaps over 1.2 eV, it missed the refractive index measured below the gap by 3% on average."}, "notes": ["The onsets share the error of HSE06's gap. In our tests on seven magnetic oxides of Ti or V, HSE06's gap was 0.9 to 2.2 eV wider than the measured one.", "The remaining notes are on the crystal's structure and ground state.", "r²SCAN+U can choose the wrong magnetic order, or give one to a crystal that really has none.", "A U can give moments to a compound with one d electron that really has none, as it does the metal SrVO₃, and VO₂, whose ions really pair."], "caution": "Some of these results are doubtful; see the notes after them.", "structure": {"cell": {"a": 4.848, "b": 4.849, "c": 6.019, "alpha": 90, "beta": 112.95, "gamma": 118.79}, "sites": [["Sr", "1a", 0, 0, 0], ["V", "1g", 0, 0.5, 0.5], ["B", "2i", 0.4682, 0.2296, 0.6992], ["O", "2i", 0.218, 0.5242, 0.2837], ["O", "2i", 0.2242, 0.3028, 0.6992], ["O", "2i", 0.408, 0.9274, 0.7133]], "relaxed_in": "r²SCAN+U (U = 1 eV on V)", "starting_structure": "a calculated one from the Alexandria database"}, "values": {"refractive_index_at_long_wavelengths": 1.9, "electronic_permittivity": 3.6, "refractive_index_at_589_nm": 1.95, "refractive_index_at_589_nm_by_polarisation": {"at 40° from c": 1.81, "at 50° from c": 1.95, "at 31° from b": 2.07}, "birefringence_at_long_wavelengths": 0.222, "birefringence_at_589_nm": 0.256, "abbe_number": 23, "onset_of_direct_absorption_at_1_per_μm_eV": 3.17, "onset_above_band_gap_eV": 0.24, "onset_of_direct_absorption_at_10_per_μm_eV": 4.31, "direct_absorption_at_589_nm_per_μm": 0, "efficiency_of_an_ideal_solar_cell_0.5_μm_thick_by_direct_absorption_percent": 1.1}, "ground_state": {"method": "r²SCAN+U", "program": "dft", "energy_above_hull_meV_per_atom": 47, "magnetic_order": "antiferromagnetic"}, "notes_on_the_results": {"notes": ["Every transition is moved up by 1.68 eV, which makes the least direct gap 3.07 eV, as in HSE06. The band gap in HSE06 is 2.93 eV, and without phonons nothing is absorbed between the two.", "The transition across r²SCAN+U's least direct gap is forbidden or nearly so: its Kane energy 2|p|²/m is under 0.01 eV. No transition at that point up to 3.0 eV higher has a mean Kane energy of 1 eV.", "Some polarisation reaches 1 per μm at 3.14 eV, but from 3.36 to 3.93 eV none does, and only at 4.29 eV do they all. The first polarisation lies at 43° from c and the last at 43° from c, 85° apart. In between, the strongest absorption falls back to 0.00 per μm, at 3.59 eV.", "Up to 10 eV, the mean ε₂, smoothed, has 5 peaks, of which the lowest in energy and the most prominent are 2.6 at 4.5 eV, 3.4 at 5.3 eV, 3.2 at 7.7 eV and 2.0 at 9.5 eV.", "Sunlight (AM1.5G) offers 2.3 mA/cm² above the band gap of 2.93 eV, of which a film 500 nm thick on a mirror, with no reflection at its front, absorbs 0.5 by direct transitions. With only the radiative loss of a perfect absorber with that gap, a film's efficiency would be 1.1%. That is as uncertain as the absorption near the edge.", "The shift exceeds the gap that it corrects, so the strength of the absorption near the edge is uncertain. Where that absorption is strong, the index is uncertain too, even at long wavelengths. In a magnet one shift for all transitions is crude, and those within an ion's own shell, which colour many such crystals, are missing.", "A weaker band lies below the main absorption, and the onset at 1 per μm may be either's."]}, "run_times": {"this_property": ["HSE06 single point with band energies (20 atoms, 45 k-points, bands at 11 k-points, spin-polarised): 65 s on 16 vCPUs (AMD EPYC).", "r²SCAN+U single point with independent-particle optics, 2 runs (20 atoms, 168 k-points, spin-polarised): 59 s (1 k-point for the optics, 45 empty bands) and 21 min (73 empty bands) on 16 vCPUs (AMD EPYC).", "Together these used 6.1 vCPU-hours."]}}